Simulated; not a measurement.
{"property": "binding of a point defect to a dislocation", "host": "GaAs", "host_structure": "zinc-blende", "dislocation": "Lomer edge dislocation", "burgers_vector": "1/2⟨110⟩, 4.01 Å long", "line": "⟨110⟩", "glide_plane": "{001}", "core": "As core", "form": "5/7 ring (rings as seen along the line)", "defect": "As vacancy", "series": ["Substitutes for As, and its vacancy, at the Lomer edge dislocation (As core) in GaAs, by defect", "As vacancy at the dislocations of GaAs, by dislocation"], "definition": "The defect's energy in the perfect crystal less that at its best place found at the core, each over the same cell without it, so that a positive value means attraction. The defect is defined by the atoms added and removed, and may take any shape. The main value has the Fermi level 47% of the way up each method's own gap, which is about as near to the middle as the clean cores stay neutral in HSE06, and on each side the charge that HSE06 makes stable there, among those found. The cores' own bands keep their filling.", "cell": "A periodic cell of 560 atoms, 16.0 Å long along the line, has two straight dislocations of opposite sign. Each lies 20 Å from the nearest other, and the cell was strained to cancel its mean stress, except along the line. The two cores are chemically unlike, and can carry opposite charges, which shifts each one's electrostatic potential. One dislocation takes the defect.", "method": "Plane-wave PAW DFT in our DFT code, at 0 K, with no vibrations or spin–orbit coupling. Every run has a cutoff of 330 eV (the middle of its fade, and below the program's default for many elements), with our DFT code's larger frozen core for As, and Gaussian smearing of 0.01 eV. r²SCAN relaxed the structures, at its own lattice. The values in HSE06 and a dielectric-dependent r²SCAN hybrid (8.6% exact exchange, which is 1/ε∞ in r²SCAN) are single points on those. Each supercell's energy follows our DFT code's search for lower electronic states, magnetic ones included. The reference is a perfect supercell of 576 atoms with the same length along the line. Forces are under 0.02 eV/Å, at the k-point (¼, ¼, ¼). Charged cells have Kumagai and Oba's correction, with r²SCAN's static permittivity (a mean of 13.7), and the two cells are aligned by the potential at the atoms farthest from the cores. A charge counts only where our own test finds its carriers bound to the defect, and not spread through the cell or along a core. A carrier that only a hybrid's own relaxation would trap is missed.", "search": "At the core the learned potential PET-MAD made 56 relaxations, from unlike sites and from random leaps. At each charge of the main search another learned potential relaxed 36 starts. In 116 more in all, a neighbour had filled the vacancy. DFT relaxed 29 structures: the lowest of those and some sites picked for their strain or bonding, and at other charges its own lowest and some with a bond opened. The perfect crystal was searched likewise, with 31 in DFT.", "known_errors": "This kind of calculation missed its small check against measurements. In Si, r²SCAN binds neutral O 44% and neutral B 90% more strongly than measured, and neutral Au 53% more weakly, though measurements average over sites. A weaker check of sites, mostly against images of nitride alloys, passed with 9 of 10: in eight cases in GaN, AlN and diamond (four from one experiment) r²SCAN puts the solute on the observed side of the core, as its size alone would, and in GaN it picks the dislocation that gathers more Al, but not the one that gathers more Mg. Binding energies in other hosts, and the charge levels, are unchecked. In 15 repeats, a cell with 1.8 times the atoms changed r²SCAN's binding by 0.025 eV (3%) on average, and by up to 0.08 eV (20%) for a charged dopant in GaAs. In 5, a longer line changed it by 0.016 eV (1%) on average. In 29 random cases, two searches from different seeds, one twice as wide and neither with exchanges of atoms, gave main values within 0.05 eV in 25. For a vacancy and an interstitial in SiC they differed by 0.6 and 0.7 eV (19 and 66%). In 6 cases the energy at some charge differed by over 0.1 eV, so the other charges and the levels are less sure. On 67 bindings in 14 semiconductors, r²SCAN in VASP differed by 0.024 eV (2%) on average, and at most by 0.18 eV (43%), for Cu in InP. That leaves out five in which VASP ended in another spin state, and those in which it gave no value. In 58 tests of r²SCAN, PBEsol and RPBE on small cells, these settings gave forces within 0.5% of those at 600 eV with the default cores.", "doubts": ["A charged defect's binding here includes the electrostatic potential of a charged line, which depends on the distance to the other core, and in a real crystal on its screening.", "Some of these results are doubtful; see the notes after them."], "charge": {"at_the_core": -1, "in_the_perfect_crystal": 1}, "binding_energy_eV": {"r²SCAN": 1.66, "HSE06": 1.6, "dielectric-dependent r²SCAN hybrid": 1.69}, "agreement": "All find attraction. They span 0.09 eV, or 5% of their mean size.", "by_charge": {"+3": {"r²SCAN at the core": "leaves holes in a band", "r²SCAN in the perfect crystal": "4 Ga at 2.98 Å from the defect's middle, 0.0 μB, and metastable, as freeing carriers to a band gains 0.31 eV"}, "+2": {"r²SCAN at the core": "not calculated", "r²SCAN in the perfect crystal": "4 Ga at 2.69–2.74 Å from the defect's middle, 1.0 μB, and metastable, as freeing carriers to a band gains 0.28 eV"}, "+1": {"r²SCAN at the core": "4 Ga at 1.86–2.50 Å from the defect's middle, 0.0 μB", "r²SCAN in the perfect crystal": "2 Ga at 2.01–2.03 Å from the defect's middle, 0.0 μB", "binding_eV": {"r²SCAN": 1.34, "HSE06": 1.38}}, "0": {"r²SCAN at the core": "4 Ga at 1.69–2.08 Å from the defect's middle, 1.0 μB", "r²SCAN in the perfect crystal": "3 Ga at 1.98–2.28 Å from the defect's middle, 1.0 μB", "binding_eV": {"r²SCAN": 1.62}}, "−1": {"r²SCAN at the core": "2 Ga + 1 As at 1.89–2.27 Å from the defect's middle, 0.0 μB", "r²SCAN in the perfect crystal": "4 Ga at 2.05–2.06 Å from the defect's middle, 0.0 μB", "binding_eV": {"r²SCAN": 1.83, "HSE06": 1.85}}, "−2": {"r²SCAN at the core": "not calculated", "r²SCAN in the perfect crystal": "3 As + 1 Ga at 2.18–2.40 Å from the defect's middle, 1.0 μB, and metastable, as freeing carriers to a band gains 0.16 eV"}, "−3": {"r²SCAN at the core": "1 Ga + 2 As at 1.02–2.48 Å from the defect's middle, 0.0 μB, but not stable while the clean core is neutral, so the core itself may hold these carriers", "r²SCAN in the perfect crystal": "3 As + 1 Ga at 2.17–2.53 Å from the defect's middle, 0.0 μB"}}, "charge_levels": {"about": "Transitions between the charges that count, in eV above the perfect crystal's valence edge, so with no shallow, hydrogen-like ones. HSE06 has only the charges that r²SCAN makes stable, or nearly so, in or near its gap, at the core or in the crystal. The core's are given only within the window in which the clean core stays neutral, as judged by the clean array's bands and by opening a bond to trap two carriers.", "r²SCAN": {"crystal's_gap": 0.96, "in_the_perfect_crystal": {"+1/−1": 0.54, "−1/−3": 0.85}, "window": [0.24, 0.37], "at_the_core": {"+1/−1": 0.29}, "binding_eV_with_the_Fermi_level_at_the_window's_ends": [1.34, 1.5]}, "HSE06": {"crystal's_gap": 1.36, "in_the_perfect_crystal": {"+3/+1": 0.07, "+1/−1": 0.76, "−1/−3": 1.18}, "window": [0.28, 0.69], "at_the_core": {"+1/−1": 0.53}, "binding_eV_with_the_Fermi_level_at_the_window's_ends": [1.38, 1.7]}}, "by_place": {"about": "r²SCAN's binding at each unlike place that it relaxed, with the charge +1 there and in the perfect crystal. It leaves out 1 where the defect didn't hold that charge or the other dislocation changed, which may be lower. ", "columns": ["x from the core's middle (Å)", "y", "the clean site's volume (% over the crystal's)", "nearest atoms", "binding (eV)"], "rows": [[0.0, 4.4, -10.4, "4 Ga at 1.86–2.50 Å from the defect's middle", 1.34], [3.8, 4.0, -6.6, "2 Ga at 1.93–1.94 Å from the defect's middle", 0.96], [1.2, 1.4, 4.2, "1 As + 1 Ga at 2.17–2.70 Å from the defect's middle", 0.69], [-10.1, -7.8, -0.1, "2 Ga at 1.93–2.09 Å from the defect's middle", 0.24, "between the dislocations"], [2.3, -1.9, 11.9, "2 Ga at 2.15–2.16 Å from the defect's middle", 0.17]]}, "structures_in_r²SCAN": {"about": "Of the main states. Atoms are given in Å from the middle of the defect, with z along the line, and at the core y normal to {001}. The crystal's nearest neighbours are 2.45 Å apart.", "clean_core": {"period_ang": 4.01, "in_8.02_ang_of_line": {"rings_of_3_4_5_or_7_atoms": {"5": 4, "7": 4}, "atoms_without_their_four_usual_neighbours": {"As bonded to 1 As and 3 Ga": 4}}, "shortest_and_longest_bonds_ang": {"Ga–As": [2.36, 2.66], "As–As": [2.49, 2.49]}, "least_and_greatest_bond_angle_deg": [93, 127]}, "at_the_core": {"ang_from_the_core's_middle": 1.9, "side": "the extra half-plane's (compressed)", "clean_site's_Voronoi_volume_percent_over_the_crystal's": 4.2, "clean_site's_neighbours": {"As": 1, "Ga": 3}, "electron's_potential_energy_at_the_clean_site_over_the_far_atoms'_eV": -0.71, "nearest_atoms": "2 Ga + 1 As at 1.89–2.27 Å from the defect's middle", "ang_off_its_site": 0.01, "host_atoms_that_moved_over_0.3_bonds": 1, "moment_added_to_the_cell_muB": 0.0, "charge_correction_eV": 0.04, "atoms": ["Ga 1.33 -1.29 -0.34", "Ga 0.60 0.88 -1.67", "As -2.26 -0.23 0.04", "Ga 0.52 1.54 2.37", "As -1.09 2.67 -1.87", "Ga -2.94 1.18 -1.81", "As 0.99 -3.07 1.76", "Ga -2.99 1.17 1.86", "As -1.33 2.89 1.99", "As 3.79 -0.46 -0.03", "As 1.02 -3.24 -1.99", "As -0.01 -0.02 -3.95", "As 2.44 2.50 -1.99", "As -0.05 -0.04 4.08", "As 2.58 2.61 2.00", "Ga -1.21 4.17 -0.03"]}, "in_the_perfect_crystal": {"nearest_atoms": "2 Ga at 2.01–2.03 Å from the defect's middle", "ang_off_its_site": 0.0, "host_atoms_that_moved_over_0.3_bonds": 0, "moment_added_to_the_cell_muB": 0.0, "charge_correction_eV": 0.06, "atoms": ["Ga -0.98 0.44 -1.70", "Ga -0.12 -2.01 -0.21", "Ga 2.68 0.94 -0.01", "Ga -1.36 0.95 2.34", "As 1.06 -3.10 1.83", "As -1.11 3.04 -1.91", "As -3.42 -0.03 -1.98", "As 0.00 -0.03 -3.95", "As -2.30 -3.22 -0.03", "As 1.12 -3.22 -2.01", "As 3.48 -0.01 2.04", "As 2.31 3.31 0.01", "As -1.15 3.31 2.01", "As 0.02 -0.01 4.05", "As 3.49 -0.02 -2.06", "As -3.53 -0.02 2.00"]}}, "notes_on_the_results": {"doubts": ["In r²SCAN the clean cell would itself take up charge at that Fermi level, so the neutral line isn't the true reference there.", "So whatever happens over about 5 Å from a core may owe more to the cell than to a lone dislocation."]}, "run_times": ["r²SCAN relaxation of the host alone in the dipole's cell, with a search for lower electronic states, in our DFT code (560 atoms): 49 s on one H200.", "a search of a defect's sites and shapes, with the learned potential PET-MAD, 2 runs (560 to 576 atoms): 223 to 464 s each on 16 vCPUs (AMD EPYC, Intel Xeon).", "r²SCAN relaxation of the defect in the dipole's cell, with a search for lower electronic states, in our DFT code, 29 runs (559 atoms): 45 to 137 s each on one H100.", "relaxations with a learned potential, and not DFT, 20 runs (559 to 575 atoms): 4 to 20 s each on one shared H100.", "HSE06 single point of the defect in the dipole's cell, with a search for lower electronic states, in our DFT code, 3 runs (559 atoms): 91 to 92 s each on one H100.", "HSE06 single point of the host alone in the dipole's cell, with a search for lower electronic states, in our DFT code (560 atoms): 83 s on one H200.", "r²SCAN relaxation of carriers that the clean core traps, in the dipole's cell, with a search for lower electronic states, in our DFT code (560 atoms): 52 s on one H100.", "r²SCAN relaxation of carriers that the clean core traps, in the dipole's cell, with a search for lower electronic states, in our DFT code (560 atoms): 59 s on one H200.", "dielectric-dependent r²SCAN hybrid single point of the defect in the dipole's cell, with a search for lower electronic states, in our DFT code (559 atoms): 117 s on one H100.", "dielectric-dependent r²SCAN hybrid single point of the host alone in the dipole's cell, with a search for lower electronic states, in our DFT code (560 atoms): 116 s on one H200.", "r²SCAN relaxation of the host alone in the perfect supercell, with a search for lower electronic states, in our DFT code (576 atoms): 41 s on one H100.", "r²SCAN relaxation of the defect in the perfect supercell, with a search for lower electronic states, in our DFT code, 20 runs (575 atoms): 44 to 157 s each on one H100.", "r²SCAN relaxation of the defect in the perfect supercell, with a search for lower electronic states, in our DFT code, 11 runs (575 atoms): 43 to 133 s each on one H200.", "HSE06 single point of the defect in the perfect supercell, with a search for lower electronic states, in our DFT code (575 atoms): 89 s on one H200.", "HSE06 single point of the host alone in the perfect supercell, with a search for lower electronic states, in our DFT code (576 atoms): 87 s on one H200.", "HSE06 single point of the defect in the perfect supercell, with a search for lower electronic states, in our DFT code, 3 runs (575 atoms): 95 to 100 s each on one H100.", "dielectric-dependent r²SCAN hybrid single point of the defect in the perfect supercell, with a search for lower electronic states, in our DFT code (575 atoms): 127 s on one H100.", "dielectric-dependent r²SCAN hybrid single point of the host alone in the perfect supercell, with a search for lower electronic states, in our DFT code (576 atoms): 114 s on one H200."]}